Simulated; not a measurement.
{"series": "CO* → C* + O* on NiSi(111)", "what_changes": "the layer that covers the face", "about": "These values are gathered from the members' own records, and the series may have further members that aren't given here. A pair of members is compared in the methods that have both. The methods disagree on it if two put it in opposite orders, each by more than any stated margin, and it's otherwise too close to tell if one is within that margin. Signs are counted likewise. A percentage is null where the mean size is within the margin. Agreement between methods doesn't show that they're right.", "quantities": [{"quantity": "the top above the free molecule, in eV", "methods_and_checks": ["Plane-wave PAW DFT. rev-vdW-DF2 made the structures and vibrations, from starts that learned potentials proposed, and r²SCAN+rVV10, optB88-vdW and RPBE are single points on those structures. optB88-vdW is close kin to rev-vdW-DF2, so their agreement shows little. RPBE has no dispersion, so it binds large fragments too weakly, to the slab and to each other. A star marks what is adsorbed. Energies are electronic, with no zero-point energy unless they say so. PET-MAD ran with D3 dispersion. A covered cell keeps its whole layer, and no barrier to getting through that is counted. Against 15 barriers of small molecules on Ru, Rh, Ir and NiAl, derived from measurements (three are those of functionals that match molecular beams, one of them RPBE), the mean absolute error was 0.41 eV (46% of the mean size) in rev-vdW-DF2, 0.50 (55%) in r²SCAN+rVV10, 0.35 (39%) in optB88-vdW and 0.16 (18%) in RPBE. On average rev-vdW-DF2 put the 7 from the gas 0.56 eV (77%) too low, the 5 splittings on the surface 0.29 eV (31%) too low and the 3 recombinations 0.28 eV (22%) too high. In rev-vdW-DF2, 29 differences between them of over 0.2 eV (0.87 on average) were 58% off, and 86% had the right sign. So rev-vdW-DF2 missed our pass mark (0.2 eV and 25%, with differences under 50% off and 85% right in sign). RPBE met it. Trends between faces are barely tested. No measured case had a halogen, a precursor or a large ligand, or was on Mo or a silicide. That check is of clean faces. Among spectators only two values were checked, water's binding among O on Ru and CO's barrier to burning among O on Rh (with 0.44 of a layer, against the measured 0.5), and the mean absolute error was 0.18 eV (20% of the mean size) in rev-vdW-DF2, 0.33 (37%) in r²SCAN+rVV10, 0.18 (21%) in optB88-vdW and 0.27 (30%) in RPBE. These are too few for a pass."], "members": [{"member": "none", "rev-vdW-DF2": -0.06, "r²SCAN+rVV10": -0.2, "optB88-vdW": -0.04, "RPBE": 0.71}, {"member": "CO*, 10 in the cell, or 8.6 a nm²", "note": "Its own record lists doubts. ", "rev-vdW-DF2": 0.96, "r²SCAN+rVV10": 0.98, "optB88-vdW": 0.96, "RPBE": 1.61}, {"member": "Si*, 15 in the cell, or 13.0 a nm²", "note": "Its own record lists doubts.", "rev-vdW-DF2": 0.28, "r²SCAN+rVV10": 0.37, "optB88-vdW": 0.22, "RPBE": 1.11}], "agreement": {"margin": 0.05, "all methods but RPBE": {"on_each_member's_sign": {"agree": 2, "disagree": 0, "too_close_to_tell": 1}, "on_each_pair's_order": {"agree": 3, "disagree": 0}}, "all methods": {"on_each_member's_sign": {"agree": 2, "disagree": 1}, "on_each_pair's_order": {"agree": 3, "disagree": 0}}, "r²SCAN+rVV10 against rev-vdW-DF2": {"on_each_member's_sign": {"agree": 3, "disagree": 0}, "on_each_pair's_order": {"agree": 3, "disagree": 0}, "mean_difference": -0.01, "mean_absolute_difference_as_percent_of_the_mean_size": 19.2, "mean_absolute_difference_in_changes_between_members_as_percent_of_their_mean_size": 22.5}, "optB88-vdW against rev-vdW-DF2": {"on_each_member's_sign": {"agree": 2, "disagree": 0, "too_close_to_tell": 1}, "on_each_pair's_order": {"agree": 3, "disagree": 0}, "mean_difference": -0.0133, "mean_absolute_difference_as_percent_of_the_mean_size": 6.2, "mean_absolute_difference_in_changes_between_members_as_percent_of_their_mean_size": 7.8}, "RPBE against rev-vdW-DF2": {"on_each_member's_sign": {"agree": 2, "disagree": 1}, "on_each_pair's_order": {"agree": 3, "disagree": 0}, "mean_difference": 0.75, "mean_absolute_difference_as_percent_of_the_mean_size": 173.1, "mean_absolute_difference_in_changes_between_members_as_percent_of_their_mean_size": 17.6}}}]}